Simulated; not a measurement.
{"film": "amorphous In–Ga–Zn oxide (In:Ga:Zn = 1:1:4)", "defect": "one added H", "series": "Added H atoms in amorphous In–Ga–Zn oxide (In:Ga:Zn = 1:1:4), from site to site", "method": "Plane-wave PAW DFT in our DFT code, at the one k-point (¼, ¼, ¼) and at the film's own fixed lattice. r²SCAN found the structures, with the middle of a smooth cutoff at 330 eV in the searches and then at 540 eV. HSE06, DD-PBE0 and HISS are single points at those structures, at 510 eV. DD-PBE0 has 1/ε∞ = 0.272 of exact exchange, by the film's calculated ε∞, and HISS is a double range-separated hybrid. An even number of electrons was relaxed without spin, and then tested for a lower magnetic state in r²SCAN, but in the hybrids only at saddles with a narrow gap. \"HSE06, relaxed\" is no single point, but has each structure converged again in HSE06. At each charge DFT relaxed starting structures about the site, and for a full shell that stayed there a learned potential proposed more. The lowest form at the site was taken, which needn't be the lowest in the cell. Where hops were searched, it then settled, step by step, into any lower minimum that it reaches with its electrons kept, either over less than 0.2 eV or, if that minimum is no hop away, by a way no higher than its lowest hop. Values are for the settled form unless they say otherwise. H was searched throughout one sphere, of radius 3.5 Å about an O, so its forms lie at different places. At +1 it's a hydroxyl. At −1 it was searched as H⁻ on metal, and separately as a hydroxyl beside two electrons that metals trap within 4.2 Å of the H, and a level takes the lower of those in each method unless it says otherwise. That second search mostly began by drawing two metals together as the O between them made way. It had no learned potential, hops or settling, so how fast its form arises is unknown, and charge 0 wasn't started from it. A formation energy has the Fermi level at the conduction edge, counts O from ½O₂ and H from ½H₂ at rest, and has Kumagai and Oba's correction for a charge's images. A level (q/q′) is the Fermi level at which those charges tie. Levels are counted from the same method's conduction edge in the perfect cell, with its atoms at rest, so a negative one is in the gap and a positive one in the band. That edge is at Γ, from a 2×2×2 mesh. Electrons that spread over more than a quarter of the atoms are the band's, and give no value. Atoms' shares and charges, lengths and harmonic wavenumbers are r²SCAN's. A free energy adds the ideal gas and three modes for each atom that comes or goes, and no other change in the film's vibrations or edges. To see whether the glass itself had relaxed, each full shell's form was undone, with any missing O put back in the best of up to 25 holes. A form one hop away wasn't, and may include such a gain. It's the end of one of the lowest few hops, and others may end lower. In, Ga and Zn count as bonded to O within 2.65, 2.35 and 2.5 Å, and to H within 2.45, 2.2 and 2.25. A bond to O is broken or made if it passes that by 0.15 Å on both sides. Coordinates are in Å from the O, the vacant site, the H or the middle of two H.", "film's_making": "The film is modelled by 6 cubic, periodic and stoichiometric cells of 156 atoms, with no surface and no hydrogen of their own. A learned potential cooled each from a melt, at 10 K/ps from 1,900 to 700 K, at no pressure. 2 more of this film's cells were dropped for beginning to crystallise. r²SCAN relaxed the cells to zero pressure, though a cube keeps a shear stress of about 1 GPa, and aged them: it put a vacancy (neutral, and +2) or a proton at each O, or a hydride beside each metal atom, relaxed, undid that and relaxed again, and kept any form that was over 0.04 eV lower with no O–O or metal–metal bond. A wider search can still find lower ones. A sputtered or ALD film isn't made so, and its structure may differ.", "known_errors": "At 34 sites r²SCAN's search was repeated with twice the effort and another seed. Of their 60 forms, 49 kept their energy within 0.05 eV. Seven came out lower, by up to 0.4 eV (about 30% of r²SCAN's gap), and four higher, by up to 0.75. Forms in five compositions were relaxed again in cells eight times as large, in r²SCAN at the lower cutoff and with no new search. Some bare vacancies then gave their electrons to the band, and fell by 0.4 to 1.5 eV (30% of r²SCAN's gap or more), so the small cell can hold forms that a film wouldn't. They were all three neutral ones whose filled level lay within 0.3 eV of the conduction edge, three of 13 from there to 0.7, and seven of nine at +1 within 0.6, but none of 13 deeper forms. With electrons kept at the defect, 39 levels moved by 0.05 eV (root mean square; 4% of that gap), and 81 formation energies by 0.06, but 20 others, in which more than five atoms move over 0.5 Å, by 0.18 (15%). At the same structures, 16 r²SCAN levels differed in VASP by 0.04 eV, and 40 formation energies by 0.07 (root mean squares; 3 and 5% of the gap). From each method's conduction edge, 29 levels lay on average 0.57 eV higher in r²SCAN than in the RPA with G₀W₀'s edge, and 0.40 higher in HSE06 (19 and 14% of G₀W₀'s gap). DD-PBE0's and HISS's differed from the RPA's by 2 and 5% of it (root mean squares), though their gaps are 17% wider. Those tests were made before the hydroxyl was searched at −1. With about twice the starts its energy stayed within 0.05 eV at 17 of 24 sites, fell at six, by up to 0.3 eV (about 25% of r²SCAN's gap), and rose at one, by 0.4. A site then also starts from the whole cell's other minima, which lowered about one in eight, by a median of 0.3 eV and up to 1.2. Others may be missed by as much. In cells eight times as large, 20 forms with two electrons trapped beside one H were relaxed again too. Five of the nine whose filled level lay over r²SCAN's conduction edge or within 0.3 eV of it gave them to the band, but none of 11 deeper ones. With their electrons kept, their levels moved by 0.05 eV (root mean square; 3% of r²SCAN's gap). With the hydroxyl, 13 r²SCAN levels differed in VASP by 0.02 eV (2% of the gap), and 11 lay on average 0.57 eV over the RPA's, HSE06's 0.36 over, DD-PBE0's 0.04 under and HISS's 0.06 over (19, 12, 1 and 2% of G₀W₀'s gap). The correction for images puts its whole charge at the H, which by a model of two point charges lowers its level by about 0.02 eV.", "lab_check": "We found no measured thermodynamic level or formation energy of this defect in an amorphous film, so those and their trends with composition are unchecked. r²SCAN and HSE06 make H a shallow donor in crystalline ZnO, In₂O₃ and β-Ga₂O₃, as H or muonium is observed to be, while DD-PBE0 and HISS put its (+1/−1) level 0.3 eV under β-Ga₂O₃'s conduction edge. In dense amorphous InGaZnO₄ each method makes the lowest H⁺ stabler than the lowest H⁻ up to the conduction edge, in all eight cells, and in HSE06 no neutral atom was stable at any of 58 sites, as measured carriers and muons imply. A hydroxyl beside two trapped electrons, which was searched after that check, is stabler than the cell's lowest H⁺ at the edge in one of them in DD-PBE0 and HISS, and in none in r²SCAN or HSE06. With no bar set, H⁻'s filled level there (at the 50 or so sites where it stood out from the valence band) was on average 27% shallower in HSE06 than a measured state that grows with H but may be OH's, and 3 to 6% deeper in HISS and DD-PBE0. Five of hydrogen's harmonic wavenumbers in crystalline ZnO and In₂O₃ were 5.3% from measured ones in r²SCAN (root mean square, with the stretches' anharmonicity taken out), which just misses our bar of 5%. HSE06's gap of amorphous InGaZnO₄ is 21% under measured ones, and DD-PBE0's and HISS's are 8 to 9% over.", "cell": {"atoms": "In12 Ga12 Zn48 O84", "side_Å": 12.52, "film's_density_g/cm³": 5.7}, "site": "cell 4, site 125, an O that was chosen at random, apart from its cell's others", "cell's_gap_eV": {"r²SCAN": 1.25, "HSE06": 2.41, "DD-PBE0": 3.32, "HISS": 3.31, "HSE06, relaxed": 2.46}, "calculated_static_permittivity_in_the_correction": 12.2, "charges": [{"charge": "+1", "starting_structures": "53, of which 10 went to another place or bonding", "hydrogen_is": "a hydroxyl", "hydrogen": [{"nearest_O_Å": 1.004, "next_O_Å": 1.72, "between_those_O_Å": 2.71, "nearest_O's_metals": "Ga at 1.92 Å (4 O), Zn at 2.09 Å (4 O), Zn at 2.14 Å (4 O)", "Bader_charge_e": 0.63}], "from_the_chosen_site_Å": 3.44, "film's_change": {"furthest_move": "O by 0.29 Å"}, "atoms_within_3.5_Å_xyz": "H 0.00 0.00 0.00; O 0.26 -0.18 0.95; O -0.56 0.57 -1.52; Ga 1.91 -1.16 1.03; Zn -1.34 -1.52 1.40; Zn 0.39 1.76 1.72; Zn 0.90 1.90 -1.59; O 1.50 2.48 0.23; O 1.93 -2.13 -0.49; O -2.58 1.21 0.60; Zn -1.94 1.94 -1.05; Ga -0.53 -0.53 -2.97; O -2.64 -1.83 -0.06; Zn 2.66 -0.92 -1.77; O 2.77 0.96 -1.79", "H's_wavenumbers_cm⁻¹": [2987, 1127, 1077], "formation_energy_eV": {"r²SCAN": -0.85, "HSE06": -0.63, "DD-PBE0": -0.25, "HISS": -0.29, "HSE06, relaxed": -0.6}, "of_which_the_images'_correction_in_r²SCAN_eV": 0.14, "to_add_for_a_free_energy_eV": {"for its H, against 0.05 bar of H₂": {"100 °C": 0.44, "250 °C": 0.57}}}, {"charge": "0", "searched_without": "any start from the hydroxyl beside trapped electrons, which with one electron may be a form too, and the lowest", "starting_structures": "2, of which 2 gave electrons to the conduction band", "no_form": "r²SCAN found none here, and the hybrids weren't tried."}, {"charge": "−1", "searched_as": "H⁻ on metal", "starting_structures": "45, of which 9 went to another place or bonding and 9 gave electrons to the conduction band", "hydrogen_is": "H on metal", "hydrogen": [{"nearest_O_Å": 2.49, "its_metals": "Zn at 1.64 Å (3 O), Zn at 1.78 Å (4 O)", "Bader_charge_e": -0.43}], "from_the_chosen_site_Å": 2.97, "film's_change": {"furthest_move": "O by 1.32 Å", "move_over_0.5_Å": "3 O and 1 Zn", "bonds_broken": "2 Zn–O", "bonds_made": "1 Zn–O"}, "atoms_within_3.5_Å_xyz": "H 0.00 0.00 0.00; Zn 0.62 -0.09 -1.52; Zn -0.14 -1.32 1.19; O 1.54 1.50 1.25; O -1.48 -2.09 -0.11; O 2.47 -0.74 -1.00; O -1.97 0.14 1.95; O -2.49 1.12 -0.83; In -1.82 1.97 1.02; Zn -2.79 -0.78 -0.69; O 1.18 1.69 -2.27; O -0.26 -1.43 -2.75; O 1.42 -2.63 1.19; In 3.18 0.25 0.90; In 1.45 3.00 -0.20; Ga -0.93 -2.85 -1.67; O -0.71 3.39 0.03; O -0.15 -1.25 3.23", "H's_wavenumbers_cm⁻¹": [1508, 900, 673], "highest_filled_Kohn–Sham_level_with_over_8%_on_H,_where_near_or_over_the_valence_edge_eV": {"HSE06": -1.98, "DD-PBE0": -2.88, "HISS": -2.82, "HSE06, relaxed": -1.99}, "formation_energy_eV": {"r²SCAN": 1.38, "HSE06": 1.26, "DD-PBE0": 0.87, "HISS": 0.93, "HSE06, relaxed": 1.24}, "of_which_the_images'_correction_in_r²SCAN_eV": 0.12, "to_add_for_a_free_energy_eV": {"for its H, against 0.05 bar of H₂": {"100 °C": 0.31}}}, {"charge": "−1", "searched_as": "a hydroxyl beside two trapped electrons", "starting_structures": "95, of which 44 gave electrons to the conduction band, 20 went to another place or bonding and 3 trapped their charge elsewhere in the film", "hydrogen_is": "a hydroxyl", "hydrogen": [{"nearest_O_Å": 0.973, "next_O_Å": 2.6, "between_those_O_Å": 2.81, "nearest_O's_metals": "Zn at 1.98 Å (5 O), Zn at 1.99 Å (4 O)", "Bader_charge_e": 0.52}], "trapped_electrons": {"of_the_highest_filled_level": "Ga with 3 O has 19% (and gains 0.70 e), Zn with 3 O has 16% (and gains 0.39 e)", "closest_of_those_metals": "Ga–Zn at 2.41 Å, against 2.89 in the perfect film"}, "from_the_chosen_site_Å": 2.78, "film's_change": {"furthest_move": "O by 1.29 Å", "move_over_0.5_Å": "5 O and 2 Zn", "bonds_broken": "1 In–O, 1 Ga–O and 2 Zn–O", "bonds_made": "2 Zn–O"}, "atoms_within_3.5_Å_xyz": "H 0.00 0.00 0.00; O 0.75 0.62 0.09; Zn -1.90 -0.19 -1.09; Zn 1.77 -0.05 1.64; Zn 1.56 0.66 -1.73; Ga -0.29 -1.87 -1.72; O -1.20 1.01 2.07; O -1.65 1.76 -0.98; In -0.89 2.58 0.84; O 0.75 -0.69 -2.90; O -3.01 -0.66 0.40; O 1.18 -2.84 -1.20; O 2.52 -1.87 1.16; Ga -2.69 0.02 2.03; O 0.79 -0.44 3.26", "H's_wavenumbers_cm⁻¹": [3517, 910, 704], "trapped_electrons'_Kohn–Sham_level_eV": {"r²SCAN": -0.17, "HSE06": -0.8, "DD-PBE0": -1.62, "HISS": -1.32, "HSE06, relaxed": -0.8}, "formation_energy_eV": {"r²SCAN": 0.95, "HSE06": 0.77, "DD-PBE0": 0.37, "HISS": 0.4, "HSE06, relaxed": 0.74}, "of_which_the_images'_correction_in_r²SCAN_eV": 0.12, "relaxed_at_+1,_in_r²SCAN_at_the_lower_cutoff": {"over_the_form_given_at_+1_eV": 0.21, "film's_furthest_atom_from_its_first_place_Å": 1.25}}], "level_(+1/−1)_from_the_conduction_edge_eV": {"r²SCAN": 0.9, "HSE06": 0.7, "DD-PBE0": 0.31, "HISS": 0.35, "HSE06, relaxed": 0.67}, "that_level_with_each_form_at_−1_eV": {"searched as H⁻ on metal": {"r²SCAN": 1.12, "HSE06": 0.95, "DD-PBE0": 0.56, "HISS": 0.61, "HSE06, relaxed": 0.92}, "searched as a hydroxyl beside two trapped electrons": {"r²SCAN": 0.9, "HSE06": 0.7, "DD-PBE0": 0.31, "HISS": 0.35, "HSE06, relaxed": 0.67}}, "stable_charge_at_the_conduction_edge,_before_any_hop": {"r²SCAN": "+1", "HSE06": "+1", "DD-PBE0": "+1", "HISS": "+1", "HSE06, relaxed": "+1"}, "those_methods_agree_on_it": true, "notes": ["In the second form at −1, in r²SCAN, the highest filled level lies over the conduction edge or within 0.3 eV of it, so in a larger cell the band may take its electrons."], "note_on_the_runs": "A run of rough relaxations has up to four, with the time of all and the steps of the longest.", "run_times": ["rough r²SCAN relaxations of a search, in our DFT code, 30 runs (156 to 157 atoms): 41 to 489 s each on 8 vCPUs (AMD EPYC).", "relaxations with a learned potential, and not DFT, 2 runs (157 atoms): 6 to 7 s each on one shared H100.", "r²SCAN relaxation and single point, in our DFT code, 5 runs (156 to 157 atoms): 213 to 437 s each on 8 vCPUs (AMD EPYC, Intel Xeon).", "single points in HSE06, DD-PBE0, HISS, with the search for lower states, in our DFT code, 3 runs (156 to 157 atoms): 35 to 61 s each on one H200.", "HSE06 relaxation and single point, in our DFT code, 3 runs (156 to 157 atoms): 24 to 25 s each on one H200.", "r²SCAN force constants by finite differences, in our DFT code, 3 runs (157 atoms): 205 to 1,008 s each on 8 vCPUs (AMD EPYC, Intel Xeon).", "the molecule H₂ in each method, in our DFT code (2 atoms): 51 s on one H200.", "rough r²SCAN relaxations of a search, in our DFT code, 26 runs (156 to 157 atoms): 174 to 792 s each on 4 vCPUs (AMD EPYC, Intel Xeon).", "single points in HSE06, DD-PBE0, HISS, with the search for lower states, in our DFT code (157 atoms): 38 s on one H100.", "HSE06 relaxation and single point, in our DFT code (157 atoms): 24 s on one H100.", "rough r²SCAN relaxations of a search, in our DFT code (156 atoms): 9 s on one H200.", "r²SCAN relaxation and single point, in our DFT code (156 atoms): 16 s on one H200.", "single points in r²SCAN, HSE06, DD-PBE0, HISS, with the search for lower states, in our DFT code (156 atoms): 97 s on one H200.", "single points in HSE06, with the search for lower states, in our DFT code (156 atoms): 31 s on one H200."]}